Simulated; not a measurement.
{"formula": "C12H18O4", "space_group": "Cc", "property": "band gap", "method": {"name": "HSE06, without phonons or spin–orbit coupling, but for the values that name the coupling", "program": "dft", "known_error": "In our tests on crystals of molecules or rare-gas atoms, HSE06's gap was 2 to 4.6 eV narrower than our G₀W₀'s and 3.8 narrower than one measured band gap, though 0.3 above one edge of absorption."}, "notes": ["Coordinates of k are in the reciprocal axes of the conventional cell."], "structure": {"cell": {"a": 7.799, "b": 20.604, "c": 7.653, "beta": 115.8}, "sites": [["C", "4a", 0, 0.0372, 0], ["C", "4a", 0.0296, 0.3682, 0.8604], ["C", "4a", 0.0596, 0.1076, 0.0193], ["C", "4a", 0.1936, 0.3641, 0.8033], ["C", "4a", 0.193, 0.1834, 0.2536], ["C", "4a", 0.2466, 0.2021, 0.4621], ["C", "4a", 0.2931, 0.1514, 0.6176], ["C", "4a", 0.3493, 0.1605, 0.1968], ["C", "4a", 0.3544, 0.0898, 0.6384], ["C", "4a", 0.4127, 0.0476, 0.5218], ["C", "4a", 0.4356, 0.3523, 0.342], ["C", "4a", 0.4948, 0.0643, 0.4069], ["H", "4a", 0.0057, 0.0154, 0.8729], ["H", "4a", 0.0367, 0.4742, 0.8367], ["H", "4a", 0.0683, 0.3373, 0.9889], ["H", "4a", 0.0948, 0.0107, 0.1292], ["H", "4a", 0.1305, 0.2278, 0.1704], ["H", "4a", 0.1348, 0.263, 0.5818], ["H", "4a", 0.1537, 0.3873, 0.6615], ["H", "4a", 0.2701, 0.1702, 0.7385], ["H", "4a", 0.3201, 0.3892, 0.9083], ["H", "4a", 0.2891, 0.351, 0.3252], ["H", "4a", 0.3737, 0.2892, 0.8561], ["H", "4a", 0.3689, 0.2353, 0.5057], ["H", "4a", 0.3896, 0.2013, 0.1306], ["H", "4a", 0.3626, 0.0668, 0.77], ["H", "4a", 0.3541, 0.466, 0.4839], ["H", "4a", 0.3953, -0.004, 0.5402], ["H", "4a", 0.4376, 0.3741, 0.2131], ["H", "4a", 0.4904, 0.3029, 0.354], ["O", "4a", 0.0566, 0.1327, 0.1907], ["O", "4a", 0.0893, 0.2399, 0.4553], ["O", "4a", 0.2344, 0.2972, 0.7934], ["O", "4a", 0.2553, 0.1123, 0.0512]], "relaxed_in": "r²SCAN+rVV10", "starting_structure": "a measured one from the Crystallography Open Database"}, "values": {"band_gap_eV": 4.73, "gap_type": "direct", "valence_top_at": "zone-boundary point k = (0, 1, 0)", "conduction_bottom_at": "zone-boundary point k = (0, 1, 0)", "least_direct_gap_eV": 4.73, "band_gap_with_spin_orbit_eV": 4.73}, "ground_state": {"method": "r²SCAN+rVV10", "program": "dft", "energy_above_hull_meV_per_atom": 204, "band_gap_eV": 3.83, "magnetic_order": "none"}, "notes_on_the_results": {"notes": ["Spin–orbit coupling doesn't change the gap in r²SCAN on this structure, and so is taken not to change HSE06's.", "The remaining notes are on the crystal's structure and ground state.", "Its volume ends 7% smaller than in the measured structure from which it began. The calculation leaves out thermal and zero-point expansion."]}, "run_times": {"this_property": ["HSE06 single point with band energies (68 atoms, 12 k-points, bands at 4 k-points): 27 s on 16 vCPUs (AMD EPYC).", "r²SCAN single point, 2 runs (68 atoms): 16 s (3×3×3 k-mesh) and 27 s (75 k-points) on 16 vCPUs (Intel Xeon).", "r²SCAN single point with band energies, 2 runs (68 atoms, 3×3×3 k-mesh): 8 s (bands at 5 k-points) and 17 s (bands at 58 k-points) on 16 vCPUs (AMD EPYC).", "r²SCAN+SOC single point with band energies (68 atoms, 3×3×3 k-mesh, with a search for the band edges over many further k-points): 2.6 min on 16 vCPUs (Intel Xeon).", "Together these used 68 vCPU-minutes.", "Of these, the runs added for a study of the band edges with spin–orbit coupling (methods run: r²SCAN, r²SCAN+SOC) used 61 vCPU-minutes.", "A calculation may also rest on runs that weren't added for it."]}}